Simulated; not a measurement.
{"formula": "TiNi14Sb", "space_group": "P4/mmm", "property": "magnetocrystalline anisotropy and orbital moments", "method": {"name": "r²SCAN with spin–orbit coupling, in the projected form, by second variation, summed by tetrahedra, without the spins' canting", "program": "dft", "known_error": "On 20 ferromagnetic metals in our tests, given their measured structures and orders, it had the measured easy direction for 16 and the anisotropy constant within a factor of two for 10, but another order can reverse its sign. r²SCAN has no unique form for spins that can tilt. On 60 random magnets with small cells, in the DFT code but with smearing, older PAW data and coarser k-meshes, the spin–orbit part in its multicollinear form, which we trust less, differed from the projected form's by a median of 21%, and had the other sign for 6."}, "notes": ["The anisotropy field is 2K/M, the magnetic hardness is √(K/μ₀M²), and the bound on the energy product is for a coercivity as large as that field.", "The anisotropy is for 0 K, and includes the dipolar energy. We haven't tested the orbital moments against measurements.", "An element's sites are numbered as they come in the structure.", "The remaining notes are on the crystal's structure and ground state.", "r²SCAN can give a metal moments that are too large, or that the real one lacks, and can choose the wrong order."], "caution": "The crystal's structure or ground state is in some doubt; see the notes after the results.", "structure": {"cell": {"a": 5.044, "c": 7.09}, "sites": [["Ti", "1a", 0, 0, 0], ["Ni", "1b", 0, 0, 0.5], ["Ni", "1d", 0.5, 0.5, 0.5], ["Ni", "2e", 0, 0.5, 0.5], ["Ni", "2f", 0, 0.5, 0], ["Ni", "8r", 0.2465, 0.2465, 0.2617], ["Sb", "1c", 0.5, 0.5, 0]], "relaxed_in": "r²SCAN", "starting_structure": "a calculated one from the Alexandria database"}, "values": {"anisotropy_constant_MJ_per_m3": 0.24, "anisotropy_energy_meV_per_magnetic_atom": 0.022, "easy_axis": "c", "direction_is_clear_of_the_k_point_error": true, "anisotropy_field_T": 1.4, "magnetic_hardness_parameter": 1.27, "bound_on_the_energy_product_kJ_per_m3": 37, "spin_magnetisation_T": 0.43, "orbital_moments_μB": {"spins along c": {"Ti": -0.006, "Ni1": 0.074, "Ni2": 0.085, "Ni3": 0.048, "Ni4": 0.005, "Ni5": 0.035}, "spins along a": {"Ti": -0.006, "Ni1": 0.072, "Ni2": 0.086, "Ni3": 0.055, "Ni4": 0.003, "Ni5": 0.029}}}, "ground_state": {"method": "r²SCAN", "program": "dft", "energy_above_hull_meV_per_atom": 57, "magnetic_order": "ferromagnetic", "kind_of_order_is_decided_in_this_method": false}, "notes_on_the_results": {"notes": ["Spin–orbit coupling is added to the collinear state by second variation. In r²SCAN the spin moments within atomic spheres are Ti −0.22, Ni1 0.91, Ni2 0.86, Ni3 0.81, Ni4 0.08, Ni5 0.51 μB.", "The easy axis is c. Spins at right angles to it, along a, cost 0.0223 meV per magnetic atom more, so K = 0.238 MJ/m³, to within about 0.041 from the k-points and how they are summed.", "In meV per magnetic atom, the energy along a less that along c is made of +0.0240 from spin–orbit coupling in second variation with smearing, +0.0012 from removing the smearing and −0.0029 from the dipolar fields between the atoms (without a sample's shape). Half the change in each element's spin–orbit energy is Ti −0.0010, Ni +0.0185, Sb +0.0065. That splits what two elements cause together equally between them, and would add up to the first part if second order were exact.", "Orbital moments are means over a site's atoms, projected on orthogonalised (Löwdin) atomic orbitals, in second variation, and positive where parallel to the atom's spin.", "The dipolar part is summed over the spin density of the run without spin–orbit coupling. It leaves out each atom's field on itself, taking an atom to be all the points that lie nearest to it.", "In its projected form, r²SCAN sees the spin density only along the direction that is being tested, so a tilt of the spins away from that direction has no exchange field. Symmetry lets the spins cant when they lie along some of these directions. The projected form leaves out the energy of that canting, which can exceed the whole anisotropy, and reverse its sign.", "By the DFT code's own check, the state without spin–orbit coupling may be unstable. No lower one was sought, and it could have another anisotropy.", "The finest k-mesh has 1,728 points. The directions' energies are summed on it by tetrahedra, which have no smearing but converge more slowly with the k-mesh. The density, the spin and orbital moments and the elements' shares have a Gaussian smearing of 0.1 eV. The PAW data and the cutoff, of 528 eV, are the defaults of the DFT code.", "The remaining notes are on the crystal's structure and ground state.", "The magnetic order is undecided, since the lowest states are too close to rank with confidence."]}, "run_times": {"this_property": ["r²SCAN single point (16 atoms, 216 k-points, spin-polarised): 22 s on 8 vCPUs (Intel Xeon).", "NumPy and SciPy, dipolar sum over the spin density: 4 s on 8 vCPUs (Intel Xeon).", "r²SCAN single point with force-theorem magnetic anisotropy, continued from the converged state (16 atoms, 216 k-points, 1,728-point k-mesh for the non-self-consistent bands, spin-polarised): 4.0 min on 8 vCPUs (Intel Xeon).", "Together these used 36 vCPU-minutes."]}}